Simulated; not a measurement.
{"formula": "Rb2FeF5", "space_group": "P4/mmm", "property": "magnetic ground state among collinear orders", "method": {"name": "r²SCAN+U (U = 2.5 eV on Fe)", "program": "dft", "known_error": "On oxides and halides with a U in our tests, it told rightly whether a magnet has a net moment or is an antiferromagnet in 158 of 184, missed measured ordered moments by 0.3 μB on average, and gave an order to 10 of 11 that really have none. Its competing phases and elements may have used any of our builds. Put on one zero, their energies agreed within 0.13 meV per atom in nine of ten, but about one magnetic run in fifty ended in another state."}, "notes": ["The moments are spins alone, and a site's is that within a sphere whose radius is about 0.4 of its atom's shortest bond.", "A label such as F2 counts that element's sites, in the structure's order.", "In our tests on five chlorides and bromides, the gap in r²SCAN with a U was up to 1.5 eV too narrow. We have tested no fluoride, whose gap may be several eV too narrow."], "caution": "Some of these results are doubtful; see the notes after them.", "structure": {"cell": {"a": 6.218, "c": 3.957}, "sites": [["Rb", "2e", 0, 0.5, 0.5], ["Fe", "1a", 0, 0, 0], ["F", "1b", 0, 0, 0.5], ["F", "4j", 0.2179, 0.2179, 0]], "relaxed_in": "r²SCAN+U (U = 2.5 eV on Fe)", "starting_structure": "a calculated one from the Alexandria database"}, "values": {"magnetic_order": "antiferromagnetic", "kind_of_order_is_decided_in_this_method": true, "net_moment_μB_per_formula_unit": 0.0, "site_moments_μB": {"Fe": [4.04, -4.04], "F2": [0.1, -0.1]}, "list_of_orders": [{"order": "the ground state's order (spins opposed in all of the Fe–Fe pairs at 3.97 Å and all at 6.21 Å)", "energy_meV_per_magnetic_atom": -51}, {"order": "spins opposed in all of the Fe–Fe pairs at 3.97 Å and half at 6.21 Å", "energy_meV_per_magnetic_atom": -51}, {"order": "spins opposed in all of the Fe–Fe pairs at 3.97 Å and none at 6.21 Å", "energy_meV_per_magnetic_atom": -51}, {"order": "spins opposed in none of the Fe–Fe pairs at 3.97 Å and all at 6.21 Å", "energy_meV_per_magnetic_atom": -0.3}, {"order": "parallel spins", "energy_meV_per_magnetic_atom": 0}]}, "ground_state": {"method": "r²SCAN+U", "program": "dft", "energy_above_hull_meV_per_atom": 18}, "notes_on_the_results": {"notes": ["By their coarse meshes of k-points, the list's energies can be several meV off.", "The crystal lies 18 meV per atom above another structure of this formula, a measured one (COD 7222978) in space group Pnma.", "Spins are opposed in all of the Fe–Fe pairs at 3.96 Å. The spins form alternating (111) layers, 2.9 Å apart. The pairs that F bridges at over 140° are Fe–F–Fe at 3.96 Å (180°), all opposed.", "This is the lowest state found from seven collinear starts. The list's distances and energies, per Fe, are from rougher runs with fewer k-points, on the structure relaxed from parallel spins. With the two compared states relaxed and with the full k-points, this state lies 51 meV per Fe below parallel spins. The list leaves out further states, from −0.1 up."]}}